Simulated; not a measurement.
{"formula": "CaIn2", "space_group": "P6_3/mmc", "property": "Seebeck coefficient against doping and temperature", "of": {"carriers": "electrons"}, "method": {"name": "Boltzmann equation at a constant relaxation time, on r²SCAN's bands with spin–orbit coupling", "program": "The DFT code and BoltzTraP2 26.3.1", "known_error": "In our tests on six undoped semimetals at 300 K, it had the wrong sign in four, and missed the measured coefficients by 9 to 177 μV/K. In later tests with the DFT code on ScAs and WSi₂, whose bands overlap by over 1 eV, it had the right signs, and missed their small coefficients by up to 7 μV/K. Our only test on a doped crystal whose bands overlap by over 0.1 eV in r²SCAN was Cu₃SbSe₄, which is really a semiconductor, and there it missed measured coefficients by up to 340 μV/K."}, "notes": ["Each mass is that of one parabolic band with as many electrons and the same conductivity or Seebeck coefficient. Those are of the electrons alone, and count the undoped crystal's own among them.", "The values without an axis are for grains of all orientations side by side.", "While one sign of carrier conducts, the coefficient depends on how the relaxation time changes with energy, and not on its length. The second set of values has scattering in proportion to the density of states, which in doped crystals missed measurements by more, nearly always falling short, and sometimes had the wrong sign. Among undoped semimetals it had the measured sign in CoSi, NbP, NbAs, TaAs and ScAs, but on r²SCAN's bands not in Fe₂VAl.", "Doping only moves the Fermi level in the static crystal's bands, which is crude at 10²¹ per cm³. Phonon drag and polarons are left out, and whether the crystal can be so doped or so heated isn't calculated."], "caution": "Some of these results are doubtful; see the notes after them.", "values": {"net_doping_per_cm3": [1e+18, 1e+19, 1e+20, 1e+21], "seebeck_coefficient_microvolt_per_K": {"300 K": [-14, -14, -16, -22], "600 K": [-28, -28, -31, -40], "900 K": [-38, -38, -42, -54]}, "seebeck_coefficient_with_scattering_by_density_of_states_microvolt_per_K": {"300 K": [4, 4, 6, -14], "600 K": [3, 3, 2, -18], "900 K": [2, 1, 0, -19]}, "seebeck_coefficient_by_axis_microvolt_per_K": {"a": {"300 K": [-18, -18, -20, -23], "600 K": [-36, -36, -39, -41], "900 K": [-49, -49, -52, -57]}, "c": {"300 K": [7, 7, 5, -18], "600 K": [10, 9, 5, -32], "900 K": [12, 11, 6, -40]}}, "conductivity_over_relaxation_time_1e18_per_ohm_m_s": {"300 K": [82, 82, 86, 130], "600 K": [85, 85, 88, 130], "900 K": [89, 90, 93, 140]}, "conductivity_over_relaxation_time_by_axis_1e18_per_ohm_m_s": {"a": {"300 K": [100, 100, 110, 170], "600 K": [100, 100, 110, 170], "900 K": [110, 110, 110, 170]}, "c": {"300 K": [44, 44, 43, 51], "600 K": [46, 46, 46, 53], "900 K": [50, 50, 50, 57]}}, "undoped_seebeck_coefficient_microvolt_per_K": {"300 K": -14, "600 K": -28, "900 K": -38}, "undoped_seebeck_coefficient_with_scattering_by_density_of_states_microvolt_per_K": {"300 K": 4, "600 K": 3, "900 K": 2}, "undoped_seebeck_coefficient_by_axis_microvolt_per_K": {"a": {"300 K": -18, "600 K": -36, "900 K": -49}, "c": {"300 K": 7, "600 K": 10, "900 K": 12}}, "undoped_conductivity_over_relaxation_time_1e18_per_ohm_m_s": {"300 K": 82, "600 K": 85, "900 K": 89}, "undoped_conductivity_over_relaxation_time_by_axis_1e18_per_ohm_m_s": {"a": {"300 K": 100, "600 K": 100, "900 K": 110}, "c": {"300 K": 44, "600 K": 46, "900 K": 50}}, "undoped_carriers_of_each_sign_per_cm3": {"300 K": 3.9e+20, "600 K": 4.2e+20, "900 K": 4.6e+20}, "fermi_level_above_the_conduction_band_bottom_eV": {"300 K": [0.25, 0.25, 0.27, 0.42], "600 K": [0.24, 0.24, 0.26, 0.42], "900 K": [0.23, 0.23, 0.25, 0.41]}, "conductivity_mass_in_electron_masses": {"300 K": [0.27, 0.27, 0.27, 0.3], "600 K": [0.28, 0.28, 0.28, 0.31], "900 K": [0.29, 0.29, 0.29, 0.31]}, "seebeck_mass_in_electron_masses": {"300 K": [0.85, 0.85, 0.91, 1.2], "600 K": [0.93, 0.93, 0.96, 1.1], "900 K": [0.99, 0.99, 1.0, 1.1]}, "highest_power_factor_over_relaxation_time_1e10_W_per_m_K2_s": {"300 K": 6.5, "600 K": 21, "900 K": 40}, "doping_at_that_power_factor_per_cm3": {"300 K": 1e+21, "600 K": 1e+21, "900 K": 1e+21}, "seebeck_coefficient_at_that_power_factor_microvolt_per_K": {"300 K": -22, "600 K": -40, "900 K": -54}, "overlap_of_these_bands_eV": 0.92}, "structure": {"cell": {"a": 4.899, "c": 7.804}, "sites": [["Ca", "2b", 0, 0, 0.25], ["In", "4f", "1/3", "2/3", 0.0498]], "relaxed_in": "r²SCAN", "starting_structure": "a calculated one from the Materials Project"}, "ground_state": {"method": "r²SCAN", "program": "dft", "energy_above_hull_meV_per_atom": 0, "magnetic_order": "none"}, "notes_on_the_results": {"notes": ["The undoped crystal's own electrons and holes change the coefficient by 10 μV/K or more up to 10²¹ per cm³ at 300 K, up to 10²¹ at 600 K and up to 10²¹ at 900 K, and the second set's often at heavier doping and lower temperature too. Those values hang on the overlap, and on giving electrons and holes the same relaxation time. r²SCAN can close a real gap. HSE06 gives these bands no gap.", "The bands have an overlap of 0.92 eV, against an overlap of 1.06 eV without spin–orbit coupling. A narrow gap or an overlap can change much with the method, and these results with it.", "Within 0.3 eV of their bottom, the conduction bands have minima at M (3 valleys). Valleys with a barrier of under 15 meV between them count as one.", "BoltzTraP2 interpolated the bands from 663 k-points that symmetry leaves distinct, and misses further points in and around the overlap by about 5 meV.", "If the real crystal has a gap, even HSE06 may leave it too narrow or closed, since the structure was relaxed without one, which can move the bonds that set it.", "The undoped values hang on the overlap, and the coefficient above all on the assumption that electrons and holes have the same relaxation time. At 300, 600 and 900 K the two sets disagree even in its sign, so the bands alone don't settle it.", "The highest power factor is sought among the dopings of 10¹⁷ to 10²¹ per cm³ that give the coefficient the carriers' own sign, and leave the Fermi level within 0.5 eV of the overlap. At 300, 600 and 900 K it is still rising at one of those limits. At 300, 600 and 900 K its coefficient is under 100 μV/K in size, so the carriers' own conduction of heat would leave a poor thermoelectric.", "The remaining notes are on the crystal's structure and ground state.", "Learned potentials relaxed some other structures of this formula and put them higher, and DFT didn't calculate them, so one may still be lower."]}, "run_times": {"this_property": ["r²SCAN+SOC single point with band energies, 4 runs (6 atoms, 486 k-points): from 11 s (bands at 30 k-points) to 35 s (bands at 243 k-points) on 16 vCPUs (AMD EPYC), summing to 1.8 min.", "BoltzTraP2, band interpolation and Boltzmann transport (6 atoms, 11 bands, 663 irreducible k-points): 35 s on 4 vCPUs (AMD EPYC).", "BoltzTraP2, band interpolation and search for valleys (6 atoms, 11 bands, 663 irreducible k-points): 28 s on 4 vCPUs (AMD EPYC).", "Together these used 33 vCPU-minutes."]}}